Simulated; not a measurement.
{"material": "YSi on AlGaN₂(0001)", "family": "contacts to nitride semiconductors", "design": {"semiconductor": "AlGaN2", "face": "(0001)", "contact": "YSi"}, "name": "YSi on AlGaN₂(0001)", "semiconductor": "AlGaN2", "semiconductor_face": "(0001)", "contact": "YSi", "contact_structure": "CrB type", "contact_space_group": "Cmcm", "spin": "none, so any magnetic order is left out", "terminating_element": null, "segregated_element": null, "method": "Periodic cells of alternating semiconductor and contact, each with two interfaces and its own orientation of the contact, which takes the strain. The learned potential PET-MAD chose each cell's endings and arrangement. Our DFT code then relaxed all but the semiconductor's middle in r²SCAN (PAW, 480 eV). A barrier joins r²SCAN's Fermi level to the bulk's HSE06 band edges through the electrostatic potential in that middle, with spin–orbit coupling in the valence edge. It is the named face's, and the interface energy is the mean of that face's and the opposite one's. The interface energy is against the bulk semiconductor and the strained contact, whose strain energy is the learned potential's, at the chemical potentials given, which are in the middle of any range that is left free, and against the pure element for any added atoms. That with no reservoir has each cell at the potentials that favour it least, of those that the two crystals allow with the difference between the two mixed elements held as given. A relaxation has settled once its forces are under 0.12 eV/Å and the next step promises under 0.03 eV, or once they are under 0.35 eV/Å and two steps have gained under 0.03 eV.", "check_against_measurements": {"summary": "This method failed its comparison with measurements on such contacts. Against published electron barriers of 13 contacts on GaN and AlN, it was 1.16 eV off (root mean square), though studies of n-type and p-type layers differ by more than that among themselves. Within one study, the difference between two contacts was 1.00 eV off, which is worse than the 0.42 eV of predicting none. AlGaN₂, BN, most compounds and interface energies are unchecked. That comparison came before the search was made to favour stoichiometric faces, and a rerun of most of its cases was still worse than predicting none. The calculated gaps of GaN and AlN are 3.15 and 5.61 eV, against a measured 3.43 (Liu et al., MRS Proceedings) and 6.02 (Physical Review B 82, 075208, 2010). So these values are this method's, and aren't known to be a real contact's.", "properties": {}}, "notes": ["across this face the ordered alloy is a stack of pure planes, and each face is tried with only three of its four endings, so which parent compound's layer the contact meets, and a surplus of up to a plane, needn't be a preference", "on this polar face the barrier is rough, as the potential's slope in the semiconductor's middle is followed in a straight line to the face", "every interface is clean and at 0 K; the search lets the outer 3 to 4 Å of each crystal mix, which for a reactive metal can take up most or all of the contact, as that may be only 11 Å thick", "the search is short and can miss the lowest arrangement, and the barriers have no image lowering or band bending", "the k-mesh is shifted to leave out the zone's centre, so states at a band's very edge aren't sampled; a negative barrier means that the Fermi level lies in the band, and its size is rough", "VASP supplied the band edges' small steps from the k-mesh to the true extrema, and the spin–orbit shift", "the two mixed elements' chemical potentials differ as the energies of formation of AlN and GaN do, or as nearly as the contact allows", "in choosing the cells, any more or less N than a stoichiometric face has was priced at whichever end of the semiconductor's range of chemical potentials favours it least", "AlGaN₂ is an ordered crystal, which stands for the alloy with equal parts", "the search could add or remove outer atoms, so the element that meets the contact needn't be the one that usually ends this face"], "caution": "Some of these results are doubtful; see the notes after them.", "electron_barrier_eV": -0.47, "hole_barrier_eV": 4.65, "hse06_band_gap_eV": 4.18, "interface_energy_J_per_m2": 0.56, "interface_energy_with_no_reservoir_J_per_m2": 1.47, "values_are": "means over the cells", "cells_without_a_result": 0, "barrier_standard_error_eV": 0.55, "barrier_standard_error_is": "from these cells' scatter", "chemical_potentials_against_the_elements_eV": {"Al": -2.6, "Ga": -0.65, "N": -0.65, "Y": -0.92, "Si": -0.92}, "cells": [{"contact_face": "(010)", "contact_strains_percent": [-2.9, -6.1], "area_angstrom2": 60.0, "formula": "Al28Ga28N65Si21Y25", "electron_barrier_eV": -1.09, "hole_barrier_eV": 5.27, "interface_energy_J_per_m2": 0.17, "rough_electron_barrier_at_the_opposite_face_eV": 1.94, "depth_of_the_deepest_atom_whose_bonding_differs_from_the_bulks_angstrom": 5.6, "k_mesh": [4, 4, 1], "largest_force_eV_per_angstrom": 0.035, "relaxation_settled": true, "thickest_mixed_layer_angstrom": 2.0, "contact_atoms": 46, "contact_atoms_over_3.6_angstrom_from_the_semiconductors": 29, "structure_from_the_learned_potential": {"lattice_angstrom": [[-1.573, 8.172, 0.0], [-6.291, -5.448, 0.0], [-0.06, -1.845, 37.836]], "species": ["Y", "Y", "Y", "Y", "N", "N", "Y", "Y", "Y", "Y", "Si", "Si", "N", "N", "N", "N", "N", "N", "N", "Ga", "Ga", "Ga", "Ga", "Ga", "Ga", "Ga", "N", "N", "N", "N", "N", "N", "N", "Al", "Al", "Al", "Al", "Al", "Al", "Al", "N", "N", "N", "N", "N", "N", "N", "Ga", "Ga", "Ga", "Ga", "Ga", "Ga", "Ga", "N", "N", "N", "N", "N", "N", "N", "Al", "Al", "Al", "Al", "Al", "Al", "Al", "N", "N", "N", "N", "N", "N", "N", "Ga", "Ga", "Ga", "Ga", "Ga", "Ga", "Ga", "N", "N", "N", "N", "N", "N", "N", "Al", "Al", "Al", "Al", "Al", "Al", "Al", "N", "N", "N", "N", "N", "N", "N", "Ga", "Ga", "Ga", "Ga", "Ga", "Ga", "Ga", "Al", "Al", "Al", "N", "N", "N", "N", "N", "N", "N", "Al", "Al", "Al", "Al", "Y", "N", "N", "N", "N", "N", "Si", "Si", "Si", "N", "Y", "Y", "Y", "N", "Y", "Y", "Y", "Y", "Y", "Si", "Si", "Si", "Si", "Si", "Si", "Si", "Si", "Y", "Y", "Y", "Y", "Y", "Y", "Y", "Y", "Si", "Si", "Si", "Si", "Si", "Si", "Si", "Si"], "cartesian_positions_angstrom": [[-7.29, -0.077, -15.415], [-1.837, -0.073, -15.383], [-4.984, -2.743, -15.28], [-4.186, 2.712, -15.266], [-1.934, 0.088, -13.173], [-3.434, 3.33, -13.196], [-3.543, 5.549, -12.876], [-1.519, 2.366, -12.768], [-7.577, 2.353, -12.69], [-4.242, 0.025, -12.506], [-4.734, -3.075, -12.329], [-4.876, 2.997, -12.282], [-6.222, 0.011, -10.658], [-3.142, 5.48, -10.621], [-1.561, 2.697, -10.531], [-4.739, -2.75, -10.533], [-7.848, 2.702, -10.501], [-3.232, -0.013, -10.476], [-4.695, 2.754, -10.518], [-1.534, 4.565, -9.979], [-1.608, -0.89, -9.894], [-3.114, 1.806, -9.829], [-6.286, 1.763, -9.837], [-6.316, -3.673, -9.82], [-4.666, 4.589, -9.817], [-4.778, -0.916, -9.764], [-1.567, 4.552, -7.964], [-1.579, -0.907, -7.922], [-3.15, 1.821, -7.894], [-6.279, 1.811, -7.899], [-4.716, 4.545, -7.893], [-6.285, -3.633, -7.886], [-4.733, -0.93, -7.855], [-1.572, 2.745, -7.333], [-3.127, 5.455, -7.332], [-1.578, 8.164, -7.324], [-3.142, -0.004, -7.315], [-6.308, -0.005, -7.307], [-4.716, 2.722, -7.304], [-4.721, -2.738, -7.281], [-4.718, -2.728, -5.412], [-6.297, 0.001, -5.427], [-3.146, 0.001, -5.432], [-4.72, 2.726, -5.427], [-0.003, -0.002, -5.437], [-1.574, 2.731, -5.443], [-3.142, 5.448, -5.443], [-6.297, -3.634, -4.758], [-1.576, 4.54, -4.755], [-4.72, -0.905, -4.756], [-6.294, 1.818, -4.756], [-1.573, -0.91, -4.76], [-3.143, 1.818, -4.76], [-4.712, 4.541, -4.754], [-6.291, -3.632, -2.798], [-1.573, 4.54, -2.798], [-4.718, -0.908, -2.798], [-6.291, 1.816, -2.798], [-1.573, -0.908, -2.798], [-3.145, 1.816, -2.798], [-4.718, 4.54, -2.798], [-4.718, -2.724, -2.226], [-6.291, 0.0, -2.226], [-3.145, 0.0, -2.226], [-4.718, 2.724, -2.226], [0.0, 0.0, -2.226], [-1.573, 2.724, -2.226], [-3.145, 5.448, -2.226], [-4.718, -2.724, -0.334], [-6.291, 0.0, -0.334], [-3.145, 0.0, -0.334], [-4.718, 2.724, -0.334], [0.0, 0.0, -0.334], [-1.573, 2.724, -0.334], [-3.145, 5.448, -0.334], [-6.291, -3.632, 0.334], [-1.573, 4.54, 0.334], [-4.718, -0.908, 0.334], [-6.291, 1.816, 0.334], [-1.573, -0.908, 0.334], [-3.145, 1.816, 0.334], [-4.718, 4.54, 0.334], [-6.291, -3.632, 2.3], [-1.573, 4.54, 2.3], [-4.718, -0.908, 2.3], [-6.291, 1.816, 2.3], [-1.573, -0.908, 2.3], [-3.145, 1.816, 2.3], [-4.718, 4.54, 2.3], [-4.718, -2.724, 2.872], [-6.291, 0.0, 2.872], [-3.145, 0.0, 2.872], [-4.718, 2.724, 2.872], [0.0, 0.0, 2.872], [-1.573, 2.724, 2.872], [-3.145, 5.448, 2.872], [-4.736, -2.722, 4.99], [-6.294, 0.03, 4.786], [-3.112, 0.026, 4.781], [-4.732, 2.7, 4.778], [-0.002, -0.038, 4.77], [-1.616, 2.741, 4.767], [-3.106, 5.444, 4.775], [-6.445, -3.716, 5.358], [-1.532, 4.534, 5.444], [-4.703, -0.767, 5.374], [-6.299, 1.833, 5.486], [-1.571, -0.928, 5.434], [-3.164, 1.835, 5.464], [-4.603, 4.478, 5.366], [-4.774, -2.752, 6.986], [-3.076, 0.072, 7.976], [-3.048, 5.437, 7.91], [-3.18, 1.856, 7.43], [-1.512, 4.51, 7.408], [-6.28, 1.814, 7.458], [-6.329, -3.647, 7.411], [-4.725, 4.585, 7.423], [-1.554, -0.913, 7.39], [-4.671, -0.936, 7.481], [-1.594, 2.726, 8.043], [-7.851, 2.717, 8.013], [-6.268, -0.009, 8.065], [-4.76, 2.754, 8.094], [-3.866, -2.222, 9.568], [-1.715, 8.083, 9.909], [-6.378, 0.018, 9.938], [-1.837, 2.569, 9.943], [-4.802, 2.995, 9.976], [-3.054, 5.354, 9.852], [-1.48, 6.355, 10.453], [-3.291, 3.628, 10.544], [-1.605, 0.822, 10.546], [-2.989, -0.109, 9.902], [-4.599, 0.822, 11.266], [-6.902, -1.76, 11.616], [-6.517, 3.588, 11.666], [-4.623, -2.26, 11.636], [-3.751, 6.32, 12.043], [-1.506, 0.846, 14.002], [-4.651, -1.905, 14.051], [-3.79, 3.517, 14.002], [-7.05, 0.865, 14.016], [-1.075, 3.569, 14.745], [-4.265, 0.815, 14.705], [-3.476, 6.271, 14.817], [-6.592, 3.553, 14.728], [-6.204, -3.26, 16.323], [-3.08, -0.524, 16.35], [-2.273, 4.909, 16.343], [-5.426, 2.19, 16.309], [-2.673, 2.187, 17.08], [-5.82, -0.528, 17.097], [-5.029, 4.905, 17.108], [-1.888, 7.642, 17.099], [-6.212, -3.253, 19.375], [-3.07, -0.532, 19.372], [-2.273, 4.908, 19.361], [-5.428, 2.192, 19.375], [-2.678, 2.186, 20.129], [-5.822, -0.522, 20.146], [-5.036, 4.907, 20.122], [-1.877, 7.636, 20.124], [-1.485, 0.813, 21.672], [-4.626, -1.885, 21.689], [-3.86, 3.55, 21.689], [-6.997, 0.845, 21.727]]}, "structure_relaxed_in_r2scan": {"lattice_angstrom": [[-1.573, 8.172, 0.0], [-6.291, -5.448, 0.0], [-0.105, -1.866, 37.786]], "species": ["Y", "Y", "Y", "Y", "N", "N", "Y", "Y", "Y", "Y", "Si", "Si", "N", "N", "N", "N", "N", "N", "N", "Ga", "Ga", "Ga", "Ga", "Ga", "Ga", "Ga", "N", "N", "N", "N", "N", "N", "N", "Al", "Al", "Al", "Al", "Al", "Al", "Al", "N", "N", "N", "N", "N", "N", "N", "Ga", "Ga", "Ga", "Ga", "Ga", "Ga", "Ga", "N", "N", "N", "N", "N", "N", "N", "Al", "Al", "Al", "Al", "Al", "Al", "Al", "N", "N", "N", "N", "N", "N", "N", "Ga", "Ga", "Ga", "Ga", "Ga", "Ga", "Ga", "N", "N", "N", "N", "N", "N", "N", "Al", "Al", "Al", "Al", "Al", "Al", "Al", "N", "N", "N", "N", "N", "N", "N", "Ga", "Ga", "Ga", "Ga", "Ga", "Ga", "Ga", "Al", "Al", "Al", "N", "N", "N", "N", "N", "N", "N", "Al", "Al", "Al", "Al", "Y", "N", "N", "N", "N", "N", "Si", "Si", "Si", "N", "Y", "Y", "Y", "N", "Y", "Y", "Y", "Y", "Y", "Si", "Si", "Si", "Si", "Si", "Si", "Si", "Si", "Y", "Y", "Y", "Y", "Y", "Y", "Y", "Y", "Si", "Si", "Si", "Si", "Si", "Si", "Si", "Si"], "cartesian_positions_angstrom": [[-7.285, -0.068, -15.466], [-1.802, -0.084, -15.404], [-4.977, -2.732, -15.27], [-4.152, 2.698, -15.301], [-1.899, 0.093, -13.175], [-3.459, 3.195, -13.148], [-3.519, 5.447, -12.904], [-1.468, 2.391, -12.803], [-7.591, 2.278, -12.678], [-4.154, 0.018, -12.595], [-4.707, -3.118, -12.336], [-4.909, 2.964, -12.24], [-6.237, 0.025, -10.558], [-3.14, 5.48, -10.594], [-1.557, 2.7, -10.518], [-4.73, -2.751, -10.511], [-7.847, 2.698, -10.46], [-3.231, -0.01, -10.472], [-4.702, 2.759, -10.468], [-1.536, 4.564, -9.987], [-1.611, -0.889, -9.907], [-3.114, 1.803, -9.848], [-6.286, 1.772, -9.812], [-6.311, -3.667, -9.833], [-4.666, 4.595, -9.823], [-4.776, -0.914, -9.788], [-1.574, 4.548, -7.925], [-1.581, -0.905, -7.895], [-3.148, 1.82, -7.877], [-6.279, 1.818, -7.85], [-4.714, 4.548, -7.87], [-6.287, -3.632, -7.864], [-4.729, -0.93, -7.839], [-1.572, 2.743, -7.342], [-3.128, 5.456, -7.338], [-1.58, 8.167, -7.33], [-3.145, -0.004, -7.328], [-6.306, -0.007, -7.322], [-4.711, 2.727, -7.31], [-4.72, -2.736, -7.292], [-4.716, -2.73, -5.398], [-6.294, -0.001, -5.413], [-3.147, 0.001, -5.417], [-4.716, 2.727, -5.409], [-0.003, -0.001, -5.418], [-1.573, 2.728, -5.425], [-3.142, 5.449, -5.423], [-6.296, -3.634, -4.773], [-1.574, 4.54, -4.772], [-4.719, -0.906, -4.772], [-6.293, 1.817, -4.774], [-1.574, -0.909, -4.775], [-3.141, 1.817, -4.774], [-4.711, 4.542, -4.768], [-6.291, -3.632, -2.798], [-1.573, 4.54, -2.798], [-4.718, -0.908, -2.798], [-6.291, 1.816, -2.798], [-1.573, -0.908, -2.798], [-3.145, 1.816, -2.798], [-4.718, 4.54, -2.798], [-4.718, -2.724, -2.226], [-6.291, 0.0, -2.226], [-3.145, 0.0, -2.226], [-4.718, 2.724, -2.226], [0.0, 0.0, -2.226], [-1.573, 2.724, -2.226], [-3.145, 5.448, -2.226], [-4.718, -2.724, -0.334], [-6.291, 0.0, -0.334], [-3.145, 0.0, -0.334], [-4.718, 2.724, -0.334], [0.0, 0.0, -0.334], [-1.573, 2.724, -0.334], [-3.145, 5.448, -0.334], [-6.291, -3.632, 0.334], [-1.573, 4.54, 0.334], [-4.718, -0.908, 0.334], [-6.291, 1.816, 0.334], [-1.573, -0.908, 0.334], [-3.145, 1.816, 0.334], [-4.718, 4.54, 0.334], [-6.291, -3.632, 2.3], [-1.573, 4.54, 2.3], [-4.718, -0.908, 2.3], [-6.291, 1.816, 2.3], [-1.573, -0.908, 2.3], [-3.145, 1.816, 2.3], [-4.718, 4.54, 2.3], [-4.718, -2.724, 2.872], [-6.291, 0.0, 2.872], [-3.145, 0.0, 2.872], [-4.718, 2.724, 2.872], [0.0, 0.0, 2.872], [-1.573, 2.724, 2.872], [-3.145, 5.448, 2.872], [-4.735, -2.722, 4.965], [-6.29, 0.028, 4.767], [-3.116, 0.02, 4.763], [-4.728, 2.702, 4.758], [-0.001, -0.03, 4.752], [-1.612, 2.736, 4.754], [-3.103, 5.446, 4.751], [-6.437, -3.712, 5.387], [-1.535, 4.535, 5.455], [-4.703, -0.77, 5.409], [-6.297, 1.833, 5.491], [-1.568, -0.927, 5.447], [-3.164, 1.828, 5.479], [-4.599, 4.482, 5.381], [-4.76, -2.749, 7.061], [-3.069, 0.057, 8.031], [-3.037, 5.45, 7.962], [-3.179, 1.846, 7.415], [-1.515, 4.513, 7.386], [-6.278, 1.821, 7.433], [-6.336, -3.654, 7.384], [-4.69, 4.583, 7.353], [-1.545, -0.91, 7.367], [-4.675, -0.916, 7.431], [-1.604, 2.728, 8.078], [-7.853, 2.708, 8.051], [-6.264, -0.006, 8.084], [-4.754, 2.773, 8.104], [-3.825, -2.278, 9.687], [-1.725, 8.046, 9.901], [-6.35, 0.005, 9.916], [-1.874, 2.553, 9.919], [-4.835, 3.173, 9.904], [-3.008, 5.354, 9.85], [-1.44, 6.307, 10.517], [-3.319, 3.628, 10.62], [-1.621, 0.82, 10.639], [-2.988, -0.119, 9.886], [-4.596, 0.552, 11.423], [-6.916, -1.91, 11.65], [-6.54, 3.491, 11.625], [-4.566, -2.07, 11.703], [-3.686, 6.271, 12.062], [-1.527, 0.824, 13.91], [-4.673, -1.92, 14.054], [-3.812, 3.483, 13.906], [-7.066, 0.83, 13.937], [-1.114, 3.534, 14.723], [-4.275, 0.788, 14.677], [-3.487, 6.254, 14.831], [-6.62, 3.528, 14.69], [-6.233, -3.287, 16.32], [-3.109, -0.544, 16.345], [-2.29, 4.878, 16.334], [-5.449, 2.161, 16.262], [-2.7, 2.162, 17.024], [-5.845, -0.548, 17.057], [-5.05, 4.872, 17.063], [-1.902, 7.62, 17.043], [-6.231, -3.283, 19.379], [-3.086, -0.564, 19.368], [-2.301, 4.889, 19.36], [-5.46, 2.181, 19.354], [-2.707, 2.16, 20.073], [-5.835, -0.544, 20.076], [-5.061, 4.885, 20.082], [-1.902, 7.619, 20.077], [-1.511, 0.793, 21.641], [-4.649, -1.905, 21.665], [-3.888, 3.516, 21.659], [-7.012, 0.825, 21.676]]}}, {"contact_face": "(111)", "contact_strains_percent": [0.2, -5.0], "area_angstrom2": 60.0, "formula": "Al28Ga29N64Si18Y21", "electron_barrier_eV": -0.94, "hole_barrier_eV": 5.13, "interface_energy_J_per_m2": 0.55, "rough_electron_barrier_at_the_opposite_face_eV": 2.04, "depth_of_the_deepest_atom_whose_bonding_differs_from_the_bulks_angstrom": 5.6, "k_mesh": [6, 2, 1], "largest_force_eV_per_angstrom": 0.054, "relaxation_settled": true, "thickest_mixed_layer_angstrom": 1.5, "contact_atoms": 39, "contact_atoms_over_3.6_angstrom_from_the_semiconductors": 20, "structure_from_the_learned_potential": {"lattice_angstrom": [[0.0, 5.448, 0.0], [-11.009, -2.724, 0.0], [1.141, 2.064, 35.799]], "species": ["Y", "Y", "Si", "Si", "Si", "Si", "N", "Y", "Y", "Ga", "Y", "Y", "N", "N", "N", "N", "N", "N", "N", "Ga", "Ga", "Ga", "Ga", "Ga", "Ga", "Ga", "N", "N", "N", "N", "N", "N", "N", "Al", "Al", "Al", "Al", "Al", "Al", "Al", "N", "N", "N", "N", "N", "N", "N", "Ga", "Ga", "Ga", "Ga", "Ga", "Ga", "Ga", "N", "N", "N", "N", "N", "N", "N", "Al", "Al", "Al", "Al", "Al", "Al", "Al", "N", "N", "N", "N", "N", "N", "N", "Ga", "Ga", "Ga", "Ga", "Ga", "Ga", "Ga", "N", "N", "N", "N", "N", "N", "N", "Al", "Al", "Al", "Al", "Al", "Al", "Al", "N", "N", "N", "N", "N", "N", "N", "Ga", "Ga", "Ga", "Ga", "Ga", "Ga", "Ga", "Al", "Al", "N", "N", "N", "N", "N", "N", "Al", "Al", "N", "Al", "Al", "Al", "Y", "Si", "N", "N", "N", "N", "N", "Si", "N", "N", "Y", "Si", "Y", "Y", "Y", "Si", "Si", "Si", "Y", "Y", "Y", "Y", "Si", "Si", "Si", "Si", "Y", "Y", "Y", "Y", "Si", "Si", "Si", "Si", "Y", "Y"], "cartesian_positions_angstrom": [[-8.434, -0.599, -15.344], [-2.959, 3.466, -15.29], [-5.894, 3.427, -15.262], [-0.356, 2.242, -15.13], [-4.878, 1.974, -13.6], [-10.472, -1.839, -13.436], [-3.466, 3.005, -13.179], [-7.692, 2.27, -12.904], [-2.272, 1.226, -12.531], [-8.679, -0.397, -12.533], [-5.089, -0.95, -12.32], [-0.102, 3.736, -12.249], [-1.553, 2.663, -10.696], [-3.199, 0.057, -10.655], [-9.438, -0.028, -10.641], [-7.846, 2.706, -10.629], [-0.043, 5.303, -10.549], [-6.227, 0.016, -10.488], [-4.737, 2.894, -10.428], [-0.0, 1.69, -9.925], [-7.795, -0.932, -9.89], [-6.248, 1.847, -9.888], [-1.677, 4.515, -9.862], [-9.38, 1.807, -9.865], [-3.221, 1.896, -9.854], [-4.695, -0.824, -9.63], [0.001, 1.798, -7.967], [-7.866, -0.913, -7.928], [-1.601, 4.525, -7.925], [-9.428, 1.8, -7.93], [-3.14, 1.817, -7.908], [-6.293, 1.827, -7.898], [-4.705, -0.873, -7.757], [0.0, 5.431, -7.353], [-9.438, -0.017, -7.343], [-1.564, 2.712, -7.331], [-7.859, 2.724, -7.323], [-4.725, 2.72, -7.292], [-6.318, 0.026, -7.289], [-3.125, 0.021, -7.259], [-9.444, -0.004, -5.454], [-6.307, 0.005, -5.412], [-7.871, 2.726, -5.438], [-3.131, 0.009, -5.397], [-4.717, 2.72, -5.415], [-0.001, -0.003, -5.463], [-1.566, 2.723, -5.447], [-11.008, -0.915, -4.766], [-7.874, -0.909, -4.755], [-9.439, 1.812, -4.768], [-4.722, -0.903, -4.757], [-6.298, 1.821, -4.75], [-1.561, 4.536, -4.756], [-3.14, 1.826, -4.746], [-11.009, -0.908, -2.798], [-7.864, -0.908, -2.798], [-9.436, 1.816, -2.798], [-4.718, -0.908, -2.798], [-6.291, 1.816, -2.798], [-1.573, 4.54, -2.798], [-3.145, 1.816, -2.798], [-9.436, 0.0, -2.226], [-6.291, 0.0, -2.226], [-7.864, 2.724, -2.226], [-3.145, 0.0, -2.226], [-4.718, 2.724, -2.226], [0.0, 0.0, -2.226], [-1.573, 2.724, -2.226], [-9.436, 0.0, -0.334], [-6.291, 0.0, -0.334], [-7.864, 2.724, -0.334], [-3.145, 0.0, -0.334], [-4.718, 2.724, -0.334], [0.0, 0.0, -0.334], [-1.573, 2.724, -0.334], [-11.009, -0.908, 0.334], [-7.864, -0.908, 0.334], [-9.436, 1.816, 0.334], [-4.718, -0.908, 0.334], [-6.291, 1.816, 0.334], [-1.573, 4.54, 0.334], [-3.145, 1.816, 0.334], [-11.009, -0.908, 2.3], [-7.864, -0.908, 2.3], [-9.436, 1.816, 2.3], [-4.718, -0.908, 2.3], [-6.291, 1.816, 2.3], [-1.573, 4.54, 2.3], [-3.145, 1.816, 2.3], [-9.436, 0.0, 2.872], [-6.291, 0.0, 2.872], [-7.864, 2.724, 2.872], [-3.145, 0.0, 2.872], [-4.718, 2.724, 2.872], [0.0, 0.0, 2.872], [-1.573, 2.724, 2.872], [-9.376, -0.004, 4.776], [-6.276, 0.005, 4.825], [-7.854, 2.736, 4.817], [-3.2, -0.005, 4.76], [-4.773, 2.746, 4.779], [0.015, -0.02, 4.751], [-1.574, 2.714, 4.965], [-10.87, -0.966, 5.345], [-7.821, -0.905, 5.454], [-9.418, 1.802, 5.394], [-4.734, -0.926, 5.499], [-6.302, 1.808, 5.475], [-1.601, 4.675, 5.352], [-3.301, 1.772, 5.37], [-1.568, 2.706, 6.967], [-4.729, 2.731, 8.134], [-0.008, 1.805, 7.395], [-9.462, 1.809, 7.321], [-3.15, 1.856, 7.416], [-6.272, 1.806, 7.486], [-4.676, -0.912, 7.473], [-1.63, 4.542, 7.36], [-9.519, 0.06, 7.981], [-7.895, 2.645, 7.902], [-7.868, -0.902, 7.608], [-0.031, -0.031, 7.948], [-3.155, 0.078, 8.069], [-6.182, 0.004, 8.077], [-1.957, 3.307, 9.675], [-7.867, -0.922, 9.769], [-11.055, -3.228, 9.701], [-8.146, 2.835, 9.798], [-9.16, 0.178, 9.891], [-3.001, 0.04, 9.961], [-6.322, -0.317, 9.952], [-9.545, 1.896, 10.4], [-4.535, 2.544, 9.997], [-0.782, 2.346, 11.204], [-6.656, 1.568, 11.226], [-3.81, 1.268, 10.965], [-1.132, 0.171, 11.596], [-9.926, -0.131, 12.312], [-4.577, 4.178, 11.707], [-1.972, 2.85, 12.437], [-6.342, 2.753, 13.882], [-0.802, 1.269, 14.3], [-9.249, 2.646, 14.309], [-3.824, 1.325, 14.073], [-1.618, 4.059, 14.965], [-7.137, -0.011, 14.826], [-10.059, 0.003, 15.176], [-4.569, 4.093, 14.91], [-9.121, -1.382, 16.925], [-3.639, 2.673, 16.747], [-6.55, 2.753, 16.937], [-1.057, 1.376, 17.142], [-9.97, 1.406, 17.713], [-4.476, 0.0, 17.552], [-7.389, 0.098, 17.824], [-1.915, 4.118, 17.861], [-6.478, -1.322, 19.605], [-0.968, 2.819, 19.714], [-3.928, 2.736, 19.651], [-9.394, -1.228, 19.874]]}, "structure_relaxed_in_r2scan": {"lattice_angstrom": [[0.0, 5.448, 0.0], [-11.009, -2.724, 0.0], [1.164, 1.909, 35.765]], "species": ["Y", "Y", "Si", "Si", "Si", "Si", "N", "Y", "Y", "Ga", "Y", "Y", "N", "N", "N", "N", "N", "N", "N", "Ga", "Ga", "Ga", "Ga", "Ga", "Ga", "Ga", "N", "N", "N", "N", "N", "N", "N", "Al", "Al", "Al", "Al", "Al", "Al", "Al", "N", "N", "N", "N", "N", "N", "N", "Ga", "Ga", "Ga", "Ga", "Ga", "Ga", "Ga", "N", "N", "N", "N", "N", "N", "N", "Al", "Al", "Al", "Al", "Al", "Al", "Al", "N", "N", "N", "N", "N", "N", "N", "Ga", "Ga", "Ga", "Ga", "Ga", "Ga", "Ga", "N", "N", "N", "N", "N", "N", "N", "Al", "Al", "Al", "Al", "Al", "Al", "Al", "N", "N", "N", "N", "N", "N", "N", "Ga", "Ga", "Ga", "Ga", "Ga", "Ga", "Ga", "Al", "Al", "N", "N", "N", "N", "N", "N", "Al", "Al", "N", "Al", "Al", "Al", "Y", "Si", "N", "N", "N", "N", "N", "Si", "N", "N", "Y", "Si", "Y", "Y", "Y", "Si", "Si", "Si", "Y", "Y", "Y", "Y", "Si", "Si", "Si", "Si", "Y", "Y", "Y", "Y", "Si", "Si", "Si", "Si", "Y", "Y"], "cartesian_positions_angstrom": [[-8.464, -0.508, -15.329], [-3.011, 3.593, -15.292], [-5.931, 3.536, -15.253], [-0.435, 2.331, -15.124], [-4.93, 2.053, -13.583], [-10.51, -1.755, -13.435], [-3.519, 3.091, -13.176], [-7.738, 2.348, -12.92], [-2.328, 1.315, -12.581], [-8.688, -0.334, -12.516], [-5.161, -0.845, -12.39], [-0.123, 3.797, -12.286], [-1.558, 2.685, -10.659], [-3.19, 0.067, -10.62], [-9.435, -0.021, -10.594], [-7.856, 2.704, -10.586], [-0.037, 5.318, -10.484], [-6.221, 0.01, -10.437], [-4.732, 2.871, -10.385], [0.0, 1.711, -9.941], [-7.8, -0.931, -9.898], [-6.254, 1.847, -9.896], [-1.677, 4.522, -9.866], [-9.389, 1.806, -9.858], [-3.21, 1.886, -9.851], [-4.679, -0.835, -9.656], [-0.0, 1.804, -7.938], [-7.865, -0.917, -7.899], [-1.602, 4.524, -7.893], [-9.427, 1.8, -7.891], [-3.136, 1.815, -7.875], [-6.295, 1.826, -7.863], [-4.702, -0.875, -7.748], [-0.002, 5.434, -7.369], [-9.436, -0.018, -7.349], [-1.564, 2.712, -7.335], [-7.858, 2.722, -7.326], [-4.724, 2.722, -7.312], [-6.313, 0.022, -7.307], [-3.128, 0.018, -7.266], [-9.442, -0.006, -5.434], [-6.303, 0.001, -5.401], [-7.869, 2.725, -5.416], [-3.131, 0.007, -5.38], [-4.714, 2.719, -5.404], [-0.0, -0.004, -5.447], [-1.564, 2.722, -5.426], [-11.006, -0.917, -4.779], [-7.872, -0.91, -4.769], [-9.439, 1.811, -4.783], [-4.722, -0.906, -4.774], [-6.294, 1.818, -4.769], [-1.56, 4.536, -4.769], [-3.139, 1.825, -4.762], [-11.009, -0.908, -2.798], [-7.864, -0.908, -2.798], [-9.436, 1.816, -2.798], [-4.718, -0.908, -2.798], [-6.291, 1.816, -2.798], [-1.573, 4.54, -2.798], [-3.145, 1.816, -2.798], [-9.436, 0.0, -2.226], [-6.291, 0.0, -2.226], [-7.864, 2.724, -2.226], [-3.145, 0.0, -2.226], [-4.718, 2.724, -2.226], [0.0, 0.0, -2.226], [-1.573, 2.724, -2.226], [-9.436, 0.0, -0.334], [-6.291, 0.0, -0.334], [-7.864, 2.724, -0.334], [-3.145, 0.0, -0.334], [-4.718, 2.724, -0.334], [0.0, 0.0, -0.334], [-1.573, 2.724, -0.334], [-11.009, -0.908, 0.334], [-7.864, -0.908, 0.334], [-9.436, 1.816, 0.334], [-4.718, -0.908, 0.334], [-6.291, 1.816, 0.334], [-1.573, 4.54, 0.334], [-3.145, 1.816, 0.334], [-11.009, -0.908, 2.3], [-7.864, -0.908, 2.3], [-9.436, 1.816, 2.3], [-4.718, -0.908, 2.3], [-6.291, 1.816, 2.3], [-1.573, 4.54, 2.3], [-3.145, 1.816, 2.3], [-9.436, 0.0, 2.872], [-6.291, 0.0, 2.872], [-7.864, 2.724, 2.872], [-3.145, 0.0, 2.872], [-4.718, 2.724, 2.872], [0.0, 0.0, 2.872], [-1.573, 2.724, 2.872], [-9.383, 0.001, 4.736], [-6.27, 0.013, 4.785], [-7.849, 2.728, 4.77], [-3.201, -0.004, 4.746], [-4.775, 2.743, 4.775], [0.018, -0.018, 4.738], [-1.568, 2.713, 4.949], [-10.846, -0.968, 5.378], [-7.818, -0.909, 5.458], [-9.398, 1.799, 5.416], [-4.753, -0.921, 5.522], [-6.319, 1.801, 5.519], [-1.601, 4.676, 5.365], [-3.3, 1.773, 5.396], [-1.548, 2.707, 7.017], [-4.753, 2.725, 8.154], [0.033, 1.806, 7.372], [-9.442, 1.814, 7.316], [-3.158, 1.853, 7.384], [-6.304, 1.798, 7.511], [-4.711, -0.909, 7.478], [-1.638, 4.557, 7.324], [-9.404, 0.04, 8.029], [-7.909, 2.746, 7.974], [-7.862, -0.9, 7.38], [-0.013, -0.044, 7.948], [-3.183, 0.08, 8.089], [-6.3, -0.063, 8.151], [-1.986, 3.301, 9.688], [-7.914, -0.928, 10.531], [-11.077, -3.246, 9.674], [-8.195, 2.911, 9.82], [-9.088, 0.251, 9.867], [-2.997, 0.069, 9.95], [-6.344, -0.378, 9.993], [-9.553, 1.903, 10.386], [-4.493, 2.519, 9.988], [-0.81, 2.321, 11.179], [-6.625, 1.587, 11.122], [-3.798, 1.263, 11.012], [-1.122, 0.151, 11.564], [-9.975, -0.071, 12.281], [-4.6, 4.191, 11.676], [-2.025, 2.85, 12.397], [-6.371, 2.67, 13.859], [-0.85, 1.23, 14.268], [-9.29, 2.654, 14.212], [-3.846, 1.305, 14.063], [-1.694, 4.036, 14.926], [-7.186, -0.084, 14.739], [-10.101, -0.009, 15.124], [-4.603, 4.072, 14.866], [-9.152, -1.408, 16.868], [-3.668, 2.624, 16.764], [-6.59, 2.708, 16.889], [-1.084, 1.357, 17.109], [-9.984, 1.37, 17.694], [-4.522, -0.055, 17.52], [-7.42, 0.046, 17.791], [-1.928, 4.106, 17.832], [-6.497, -1.398, 19.589], [-1.0, 2.783, 19.691], [-3.954, 2.679, 19.645], [-9.425, -1.282, 19.827]]}}, {"contact_face": "(111)", "contact_strains_percent": [0.2, -5.0], "area_angstrom2": 60.0, "formula": "Al28Ga29N60Si18Y20", "electron_barrier_eV": 0.63, "hole_barrier_eV": 3.56, "interface_energy_J_per_m2": 0.96, "rough_electron_barrier_at_the_opposite_face_eV": 2.03, "k_mesh": [6, 2, 1], "largest_force_eV_per_angstrom": 0.043, "relaxation_settled": true, "thickest_mixed_layer_angstrom": 1.0, "contact_atoms": 38, "contact_atoms_over_3.6_angstrom_from_the_semiconductors": 22, "structure_from_the_learned_potential": {"lattice_angstrom": [[0.0, 5.448, 0.0], [-11.009, -2.724, 0.0], [-3.66, -1.32, 35.101]], "species": ["Y", "Si", "Y", "Si", "Si", "Si", "N", "Y", "Y", "Y", "Ga", "Y", "N", "N", "N", "N", "N", "N", "N", "Ga", "Ga", "Ga", "Ga", "Ga", "Ga", "Ga", "N", "N", "N", "N", "N", "N", "N", "Al", "Al", "Al", "Al", "Al", "Al", "Al", "N", "N", "N", "N", "N", "N", "N", "Ga", "Ga", "Ga", "Ga", "Ga", "Ga", "Ga", "N", "N", "N", "N", "N", "N", "N", "Al", "Al", "Al", "Al", "Al", "Al", "Al", "N", "N", "N", "N", "N", "N", "N", "Ga", "Ga", "Ga", "Ga", "Ga", "Ga", "Ga", "N", "N", "N", "N", "N", "N", "N", "Al", "Al", "Al", "Al", "Al", "Al", "Al", "N", "N", "N", "N", "N", "N", "N", "Ga", "Ga", "Ga", "Ga", "Ga", "Ga", "Ga", "Al", "N", "Al", "Al", "Al", "N", "N", "N", "N", "N", "N", "Al", "Al", "Al", "N", "N", "Y", "N", "Y", "Si", "Si", "Y", "Y", "Si", "Si", "Si", "Si", "Y", "Y", "Y", "Y", "Si", "Si", "Si", "Si", "Y", "Y", "Y", "Y", "Si", "Si", "Si", "Si", "Y", "Y"], "cartesian_positions_angstrom": [[-6.981, 0.252, -15.321], [-4.034, 0.186, -15.291], [-1.482, 4.309, -15.241], [-9.539, 1.702, -15.227], [-10.37, -2.12, -13.698], [-4.856, 1.487, -13.506], [-1.876, 3.507, -13.24], [-7.674, 2.84, -12.88], [-1.973, 1.343, -12.545], [-3.903, 4.066, -12.486], [-6.55, 0.034, -12.5], [-10.829, 0.99, -12.158], [-3.134, 0.002, -10.642], [-7.871, 2.752, -10.605], [-1.529, 2.621, -10.57], [-4.667, 2.835, -10.558], [-6.298, 0.054, -10.543], [-9.491, 0.014, -10.514], [-0.041, 5.338, -10.518], [-6.254, 1.909, -9.932], [-7.909, -0.874, -9.905], [-3.179, 1.818, -9.844], [-1.624, 4.481, -9.83], [-10.986, -1.018, -9.824], [-9.384, 1.823, -9.8], [-4.736, -0.838, -9.784], [-6.284, 1.836, -7.946], [-7.859, -0.899, -7.929], [-3.149, 1.806, -7.903], [-1.592, 4.515, -7.89], [0.001, 1.788, -7.88], [-4.722, -0.882, -7.872], [-9.423, 1.82, -7.873], [-9.432, -0.01, -7.321], [-4.723, 2.728, -7.322], [-0.003, 5.428, -7.305], [-6.308, 0.028, -7.326], [-7.848, 2.74, -7.325], [-1.57, 2.702, -7.31], [-3.143, 0.0, -7.291], [-9.437, -0.003, -5.433], [-6.296, 0.01, -5.438], [-7.859, 2.73, -5.437], [-3.145, 0.002, -5.418], [-4.719, 2.728, -5.437], [-0.004, -0.009, -5.424], [-1.575, 2.718, -5.428], [-11.008, -0.913, -4.758], [-7.864, -0.904, -4.758], [-9.432, 1.815, -4.762], [-4.725, -0.904, -4.76], [-6.292, 1.822, -4.757], [-1.574, 4.534, -4.752], [-3.149, 1.819, -4.753], [-11.009, -0.908, -2.798], [-7.864, -0.908, -2.798], [-9.436, 1.816, -2.798], [-4.718, -0.908, -2.798], [-6.291, 1.816, -2.798], [-1.573, 4.54, -2.798], [-3.145, 1.816, -2.798], [-9.436, 0.0, -2.226], [-6.291, 0.0, -2.226], [-7.864, 2.724, -2.226], [-3.145, 0.0, -2.226], [-4.718, 2.724, -2.226], [0.0, 0.0, -2.226], [-1.573, 2.724, -2.226], [-9.436, 0.0, -0.334], [-6.291, 0.0, -0.334], [-7.864, 2.724, -0.334], [-3.145, 0.0, -0.334], [-4.718, 2.724, -0.334], [0.0, 0.0, -0.334], [-1.573, 2.724, -0.334], [-11.009, -0.908, 0.334], [-7.864, -0.908, 0.334], [-9.436, 1.816, 0.334], [-4.718, -0.908, 0.334], [-6.291, 1.816, 0.334], [-1.573, 4.54, 0.334], [-3.145, 1.816, 0.334], [-11.009, -0.908, 2.3], [-7.864, -0.908, 2.3], [-9.436, 1.816, 2.3], [-4.718, -0.908, 2.3], [-6.291, 1.816, 2.3], [-1.573, 4.54, 2.3], [-3.145, 1.816, 2.3], [-9.436, 0.0, 2.872], [-6.291, 0.0, 2.872], [-7.864, 2.724, 2.872], [-3.145, 0.0, 2.872], [-4.718, 2.724, 2.872], [0.0, 0.0, 2.872], [-1.573, 2.724, 2.872], [-9.422, -0.021, 4.793], [-6.288, 0.016, 4.806], [-7.855, 2.728, 4.804], [-3.167, -0.009, 4.757], [-4.748, 2.752, 4.787], [0.012, -0.005, 4.826], [-1.567, 2.718, 4.745], [-11.016, -0.882, 5.398], [-7.835, -0.907, 5.474], [-9.398, 1.783, 5.405], [-4.728, -0.886, 5.468], [-6.29, 1.82, 5.468], [-1.608, 4.526, 5.343], [-3.163, 1.82, 5.326], [-1.688, 2.749, 7.93], [-3.154, 1.832, 7.234], [-4.634, 2.74, 7.895], [-11.026, 2.678, 7.602], [-7.9, 2.72, 8.014], [-1.587, 4.515, 7.321], [-7.817, -0.906, 7.455], [-9.442, 1.744, 7.445], [-0.063, 1.802, 7.454], [-6.283, 1.845, 7.539], [-4.67, -0.858, 7.504], [-3.055, 0.091, 7.957], [-9.432, -0.099, 8.046], [-6.247, 0.025, 8.156], [-2.48, 0.634, 9.642], [-9.463, -0.62, 9.83], [-5.992, 3.178, 10.737], [-6.232, 0.018, 10.048], [-0.53, 1.788, 10.617], [-8.86, 3.25, 10.455], [-3.384, 2.043, 10.229], [-8.139, 0.41, 11.319], [-2.535, 4.544, 11.257], [-5.19, 0.386, 11.458], [-10.663, 1.904, 11.526], [-6.167, 1.766, 13.26], [-0.64, 0.519, 13.275], [-3.231, 1.816, 13.405], [-8.708, 3.142, 13.505], [-10.816, 0.446, 14.098], [-5.321, -0.965, 14.073], [-2.386, 4.476, 14.244], [-7.903, 0.356, 14.303], [-3.3, 0.436, 16.002], [-8.806, 1.762, 16.088], [-5.874, 1.714, 16.234], [-0.369, 0.367, 16.248], [-2.442, 3.108, 16.842], [-7.963, -1.021, 16.87], [-5.022, -1.059, 17.027], [-10.534, 0.303, 17.084], [-5.956, 0.283, 18.784], [-0.437, 4.431, 18.857], [-8.537, 1.625, 19.031], [-3.004, 0.395, 18.888]]}, "structure_relaxed_in_r2scan": {"lattice_angstrom": [[0.0, 5.448, 0.0], [-11.009, -2.724, 0.0], [-3.713, -1.304, 35.066]], "species": ["Y", "Si", "Y", "Si", "Si", "Si", "N", "Y", "Y", "Y", "Ga", "Y", "N", "N", "N", "N", "N", "N", "N", "Ga", "Ga", "Ga", "Ga", "Ga", "Ga", "Ga", "N", "N", "N", "N", "N", "N", "N", "Al", "Al", "Al", "Al", "Al", "Al", "Al", "N", "N", "N", "N", "N", "N", "N", "Ga", "Ga", "Ga", "Ga", "Ga", "Ga", "Ga", "N", "N", "N", "N", "N", "N", "N", "Al", "Al", "Al", "Al", "Al", "Al", "Al", "N", "N", "N", "N", "N", "N", "N", "Ga", "Ga", "Ga", "Ga", "Ga", "Ga", "Ga", "N", "N", "N", "N", "N", "N", "N", "Al", "Al", "Al", "Al", "Al", "Al", "Al", "N", "N", "N", "N", "N", "N", "N", "Ga", "Ga", "Ga", "Ga", "Ga", "Ga", "Ga", "Al", "N", "Al", "Al", "Al", "N", "N", "N", "N", "N", "N", "Al", "Al", "Al", "N", "N", "Y", "N", "Y", "Si", "Si", "Y", "Y", "Si", "Si", "Si", "Si", "Y", "Y", "Y", "Y", "Si", "Si", "Si", "Si", "Y", "Y", "Y", "Y", "Si", "Si", "Si", "Si", "Y", "Y"], "cartesian_positions_angstrom": [[-6.984, 0.254, -15.292], [-3.992, 0.173, -15.239], [-1.461, 4.29, -15.266], [-9.509, 1.701, -15.203], [-10.357, -2.102, -13.682], [-4.863, 1.491, -13.492], [-1.844, 3.507, -13.247], [-7.675, 2.875, -12.877], [-1.971, 1.35, -12.621], [-3.878, 4.057, -12.488], [-6.549, 0.05, -12.469], [-10.785, 0.957, -12.21], [-3.13, -0.002, -10.617], [-7.863, 2.75, -10.587], [-1.526, 2.624, -10.56], [-4.662, 2.837, -10.516], [-6.299, 0.06, -10.496], [-9.491, 0.014, -10.486], [-0.026, 5.336, -10.503], [-6.25, 1.911, -9.921], [-7.907, -0.875, -9.909], [-3.166, 1.812, -9.858], [-1.608, 4.476, -9.853], [-10.99, -1.022, -9.834], [-9.387, 1.825, -9.804], [-4.732, -0.834, -9.784], [-6.287, 1.84, -7.915], [-7.861, -0.9, -7.908], [-3.148, 1.807, -7.89], [-1.592, 4.515, -7.879], [-0.002, 1.788, -7.864], [-4.72, -0.879, -7.854], [-9.422, 1.82, -7.856], [-9.435, -0.011, -7.329], [-4.721, 2.73, -7.329], [-0.006, 5.427, -7.314], [-6.308, 0.028, -7.328], [-7.85, 2.742, -7.322], [-1.572, 2.704, -7.317], [-3.14, 0.002, -7.298], [-9.437, -0.003, -5.423], [-6.296, 0.01, -5.425], [-7.86, 2.73, -5.42], [-3.144, 0.001, -5.408], [-4.717, 2.728, -5.426], [-0.003, -0.01, -5.415], [-1.574, 2.718, -5.418], [-11.008, -0.914, -4.768], [-7.864, -0.904, -4.765], [-9.432, 1.813, -4.77], [-4.724, -0.904, -4.768], [-6.29, 1.822, -4.765], [-1.573, 4.533, -4.76], [-3.148, 1.818, -4.761], [-11.009, -0.908, -2.798], [-7.864, -0.908, -2.798], [-9.436, 1.816, -2.798], [-4.718, -0.908, -2.798], [-6.291, 1.816, -2.798], [-1.573, 4.54, -2.798], [-3.145, 1.816, -2.798], [-9.436, 0.0, -2.226], [-6.291, 0.0, -2.226], [-7.864, 2.724, -2.226], [-3.145, 0.0, -2.226], [-4.718, 2.724, -2.226], [0.0, 0.0, -2.226], [-1.573, 2.724, -2.226], [-9.436, 0.0, -0.334], [-6.291, 0.0, -0.334], [-7.864, 2.724, -0.334], [-3.145, 0.0, -0.334], [-4.718, 2.724, -0.334], [0.0, 0.0, -0.334], [-1.573, 2.724, -0.334], [-11.009, -0.908, 0.334], [-7.864, -0.908, 0.334], [-9.436, 1.816, 0.334], [-4.718, -0.908, 0.334], [-6.291, 1.816, 0.334], [-1.573, 4.54, 0.334], [-3.145, 1.816, 0.334], [-11.009, -0.908, 2.3], [-7.864, -0.908, 2.3], [-9.436, 1.816, 2.3], [-4.718, -0.908, 2.3], [-6.291, 1.816, 2.3], [-1.573, 4.54, 2.3], [-3.145, 1.816, 2.3], [-9.436, 0.0, 2.872], [-6.291, 0.0, 2.872], [-7.864, 2.724, 2.872], [-3.145, 0.0, 2.872], [-4.718, 2.724, 2.872], [0.0, 0.0, 2.872], [-1.573, 2.724, 2.872], [-9.429, -0.021, 4.785], [-6.285, 0.012, 4.792], [-7.86, 2.719, 4.794], [-3.162, -0.002, 4.749], [-4.746, 2.752, 4.773], [0.016, -0.006, 4.778], [-1.564, 2.72, 4.739], [-11.021, -0.906, 5.419], [-7.839, -0.911, 5.468], [-9.42, 1.788, 5.426], [-4.719, -0.888, 5.48], [-6.288, 1.818, 5.477], [-1.589, 4.536, 5.361], [-3.158, 1.829, 5.352], [-1.664, 2.769, 7.974], [-3.154, 1.854, 7.249], [-4.637, 2.738, 7.95], [-11.033, 2.665, 7.767], [-7.895, 2.713, 8.018], [-1.579, 4.536, 7.298], [-7.819, -0.919, 7.429], [-9.446, 1.744, 7.441], [-0.054, 1.779, 7.417], [-6.281, 1.838, 7.497], [-4.667, -0.859, 7.486], [-3.05, 0.099, 7.954], [-9.44, -0.112, 8.028], [-6.254, 0.017, 8.142], [-2.491, 0.649, 9.639], [-9.469, -0.633, 9.796], [-5.994, 3.244, 10.794], [-6.26, -0.009, 10.024], [-0.555, 1.81, 10.626], [-8.866, 3.272, 10.469], [-3.467, 1.972, 10.313], [-8.147, 0.425, 11.302], [-2.52, 4.52, 11.222], [-5.185, 0.446, 11.412], [-10.669, 1.911, 11.467], [-6.146, 1.81, 13.253], [-0.612, 0.533, 13.254], [-3.204, 1.817, 13.386], [-8.689, 3.136, 13.473], [-10.791, 0.46, 14.064], [-5.293, -0.948, 14.035], [-2.374, 4.463, 14.211], [-7.882, 0.347, 14.276], [-3.292, 0.453, 15.991], [-8.8, 1.758, 16.083], [-5.882, 1.709, 16.232], [-0.366, 0.357, 16.227], [-2.442, 3.116, 16.809], [-7.962, -1.022, 16.846], [-5.028, -1.061, 17.012], [-10.541, 0.297, 17.073], [-5.97, 0.267, 18.772], [-0.454, 4.422, 18.843], [-8.545, 1.634, 19.02], [-3.013, 0.409, 18.865]]}}], "notes_on_the_results": {"notes": ["in cells 1 and 2 the two interfaces together hold much more N than the semiconductor's formula gives, as the search could add and remove atoms; a real contact with less N to draw on could have another barrier", "at electron barriers under 0.21 eV the Fermi level is inside r²SCAN's own conduction band, whose electrons may hold the barrier up", "in 1 of its 3 cells the two crystals have mixed, so the interface isn't abrupt: the barrier there is that of the mixed layer found, and not of the contact's own crystal and face, and the interface energy includes the heat of that reaction, as far as this thin cell and short search let it go", "the search could add or remove atoms at the chemical potentials given, as if from a reservoir, and the interface energy includes what that gained; had the two crystals been their only source, with pure elements left over or the alloy's proportions shifted, the same cells would give 1.47 J/m², or less if those elements reacted in turn"]}, "run_times": ["structure search with the learned potential PET-MAD, 6 runs (114 to 178 atoms): 424 to 845 s each on 16 vCPUs (AMD EPYC, Intel Xeon).", "r²SCAN relaxation in our DFT code, 3 runs (155 to 167 atoms): 200 to 259 s each on 16 vCPUs (AMD EPYC, Intel Xeon).", "r²SCAN single point in our DFT code (167 atoms): 762 s on 16 vCPUs (AMD EPYC).", "r²SCAN single point in our DFT code, 2 runs (155 to 160 atoms): 88 to 94 s each on 16 vCPUs (AMD EPYC)."]}